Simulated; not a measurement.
{"formula": "ZrTi2Pd4Sb4", "space_group": "I-42m", "property": "relaxed structure and formation energy", "method": {"name": "r²SCAN", "program": "dft", "known_error": "On compounds other than oxides and halides in our tests, it missed measured formation enthalpies by 0.06 eV per atom and volumes by 1.6% on average. Its competing phases and elements may have used one too. Put on one zero, their energies agreed within 0.13 meV per atom in nine of ten, but about one magnetic run in fifty ended in another state."}, "notes": ["A learned potential took the relaxation's first steps, and DFT finished it. No distortion of lower symmetry was looked for, except any that an order of spins or orbitals brings, so the crystal may be unstable against one.", "The values with spin–orbit coupling rest on a further run, with no atom moved. All the others leave it out.", "The hull is built from a list of measured and predicted phases of these elements, in the same method. Most of those were relaxed by a learned potential and then loosely by DFT, which in a few left the potential's cell as it was.", "In our tests the cohesive energies of 22 transition metals missed by 0.4 eV per atom on average, and a compound carries its elements' errors in proportion.", "A label such as Sb1 counts that element's sites, in the structure's order.", "Our list of phases has no other structure of this formula, so none was compared."], "caution": "Some of these results are doubtful; see the notes after them.", "values": {"formation_energy_eV_per_atom": -0.706, "energy_above_hull_meV_per_atom": 9, "cohesive_energy_eV_per_atom": 4.49, "band_gap_eV": 0.82, "gap_is_direct": false, "least_direct_gap_eV": 1.05, "density_g_per_cm3": 7.63, "volume_Å3_per_atom": 21.77, "magnetic_order": "none", "formation_energy_with_spin_orbit_eV_per_atom": -0.702, "band_gap_with_spin_orbit_eV": 0.76, "least_direct_gap_with_spin_orbit_eV": 1.02, "dimensions_of_bonding": 3, "is_polar": false, "nearest_neighbours_Å": {"Pd–Sb": 2.63, "Ti–Pd": 2.64, "Zr–Pd": 2.68}, "neighbours": {"Zr": "4 Pd at 2.68 Å and 6 Sb (4 at 3.12 and 2 at 3.20 Å)", "Ti": "4 Pd at 2.64 Å and 6 Sb (2 at 3.07 and 4 at 3.12 Å)", "Pd": "4 Sb (1 at 2.63, 1 at 2.65 and 2 at 2.74 Å), 2 Ti at 2.64 Å and 1 Zr at 2.68 Å", "Sb1": "4 Pd at 2.74 Å, 2 Ti at 3.07 Å and 2 Zr at 3.12 Å", "Sb2": "4 Pd (2 at 2.63 and 2 at 2.65 Å), 4 Ti at 3.12 Å and 1 Zr at 3.20 Å"}, "lowest_mixture_of_other_formulas": [{"formula": "Ti3Pd4Sb4", "space_group": "I-42m", "share_of_atoms": 0.667, "formation_energy_eV_per_atom": -0.656, "structure_is_from": "OQMD"}, {"formula": "Zr3Pd4Sb4", "space_group": "I-42m", "share_of_atoms": 0.333, "formation_energy_eV_per_atom": -0.832, "structure_is_from": "OQMD"}], "energy_above_that_mixture_meV_per_atom": 9}, "structure": {"cell": {"a": 6.244, "c": 12.281}, "sites": [["Zr", "2a", 0, 0, 0], ["Ti", "4d", 0, 0.5, 0.25], ["Pd", "8i", 0.2415, 0.2415, 0.1325], ["Sb", "4c", 0, 0.5, 0], ["Sb", "4e", 0, 0, 0.2607]], "relaxed_in": "r²SCAN", "before_relaxation": {"source": "a calculated one from the Open Quantum Materials Database", "space_group": "I-42m", "cell": {"a": 6.253, "c": 12.333}, "sites": [["Zr", "2a", 0, 0, 0], ["Ti", "4d", 0, 0.5, 0.25], ["Pd", "8i", 0.243, 0.243, 0.1321], ["Sb", "4c", 0, 0.5, 0], ["Sb", "4e", 0, 0, 0.2598]]}}, "notes_on_the_results": {"notes": ["The formation energy is relative to ω-Zr (lower in r²SCAN than its usual form), ω-Ti (lower in r²SCAN than its usual form), fcc Pd (ferromagnetic in r²SCAN, unlike the real metal; the moments lower it by about 10 meV per atom) and rhombohedral Sb.", "No moments survive from a start with parallel spins.", "The band gap is indirect, from Γ to a point near k = (0.11, 0, 1). The least direct gap lies at Γ. Here k is in the reciprocal axes of the conventional cell.", "Without spin–orbit coupling, a narrow gap in r²SCAN of a compound of Sb, Te, Hg or Tl can be too wide as well as too narrow."]}, "run_times": {"relaxation_and_ground_state": ["The learned potential PET-MAD, first guess at the structure, which DFT may not use (11 atoms): 9 s on 4 vCPUs (AMD EPYC).", "r²SCAN single point, 4 runs (11 atoms): from 16 s (75 k-points) to 26 s (6×6×6 k-mesh) on 4 vCPUs (AMD EPYC), summing to 85 s.", "r²SCAN relaxation (11 atoms, 75 k-points, 5 steps): 33 s on 4 vCPUs (AMD EPYC).", "r²SCAN single point with band energies, 2 runs (11 atoms, 5×5×5 k-mesh): 25 s (bands at 17 k-points) and 38 s (bands at 61 k-points) on 4 vCPUs (AMD EPYC).", "r²SCAN+SOC single point with band energies (11 atoms, 75 k-points, bands at 10 k-points): 19 s on 16 vCPUs (AMD EPYC).", "Together these used 18 vCPU-minutes."]}}